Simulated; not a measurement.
{"formula": "MgCdSi2As4", "space_group": "I-4", "property": "second-order optical susceptibility", "method": {"name": "r²SCAN perturbation theory to third order, for the electrons at low frequency with the ions held", "program": "The DFT code, with our own scripts for the figures over directions", "known_error": "The error of these figures isn't known, since our tests against measurement counted no such run."}, "notes": ["The response has local fields but no excitons, and keeps r²SCAN's own gap, which is about 1.6 eV on its k-mesh, though a mesh can miss the band edges.", "The remaining notes are on the crystal's structure and ground state.", "The gap in r²SCAN is typically 20 to 30% too narrow, by our tests."], "caution": "Some of these results are doubtful; see the notes after them.", "values": {"powder_d_pm_per_V": null, "largest_d_with_pump_and_harmonic_polarised_alike_pm_per_V": null}, "structure": {"cell": {"a": 5.912, "c": 10.823}, "sites": [["Mg", "2a", 0, 0, 0], ["Cd", "2c", 0, 0.5, 0.25], ["Si", "2b", 0, 0, 0.5], ["Si", "2d", 0, 0.5, 0.75], ["As", "8g", 0.2114, 0.2535, 0.6229]], "relaxed_in": "r²SCAN", "starting_structure": "a calculated one from the Open Quantum Materials Database"}, "ground_state": {"method": "r²SCAN", "program": "dft", "energy_above_hull_meV_per_atom": 0, "magnetic_order": "none"}, "notes_on_the_results": {"notes": ["This run failed a check, so its figures are only in these notes, as calculated, and aren't given as values. The program's own bound on the numerical error of its third-order response, in r²SCAN, stayed over a quarter of the largest entry on the meshes that were tried.", "d = χ⁽²⁾/2 in pm/V, with x, y and z along a, b and c: d₁₄ = +87.3, d₃₁ = +0.50, and symmetry gives the rest.", "Kurtz and Perry's root mean square over orientations, as for a powder, is 73.8 pm/V. With the pump and its harmonic polarised alike, d reaches 101 pm/V, at θ = 55° from z and φ = 45° from x.", "The electrons' refractive index at low frequency is 3.151 for light polarised across c and 3.160 along it. Miller's ratio, the powder's d over the cube of the mean susceptibility of 8.95, is 0.103 pm/V.", "The k-points, the basis and the real-space grids leave an error of up to about 41% of the largest entry of χ⁽²⁾. That is the program's own bound, whose part from the k-points was 2 to 25 times the true error in our tests."]}, "run_times": {"this_property": ["r²SCAN DFPT Raman tensors and χ⁽²⁾ with their ground state, 2 runs (8 atoms, 8×8×8 k-mesh for the field's response in a reduced basis): 14 min (4×4×4 k-mesh) and 16 min (6×6×6 k-mesh) on 16 vCPUs."]}}